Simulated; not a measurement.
{"formula": "Fe2F5·2H2O", "space_group": "C2/c", "property": "relaxed structure and formation energy", "method": {"name": "r²SCAN+U (U = 2.5 eV on Fe)", "program": "dft", "known_error": "On oxides and halides with a U in our tests, it missed measured formation enthalpies by 0.03 eV per atom and volumes by 1% on average. Its competing phases and elements may have used any of our builds. Put on one zero, their energies agreed within 0.13 meV per atom in nine of ten, but about one magnetic run in fifty ended in another state."}, "notes": ["A learned potential took the relaxation's first steps, and DFT finished it. No distortion of lower symmetry was looked for, except any that an order of spins or orbitals brings, so the crystal may be unstable against one.", "The hull is built from a list of measured and predicted phases of these elements, in the same method. Most of those were relaxed by a learned potential and then loosely by DFT, which in a few left the potential's cell as it was.", "The energies of the metals with a U, and of O₂, F₂ and Cl₂, each have a shift that is fitted to measured formation enthalpies.", "In our tests on fluorides of Cr and Co, the method favoured the metal's higher valence by about 0.2 eV per metal atom, which bears on the energy above the hull.", "The formation energy leaves out zero-point energy, which matters with so much hydrogen.", "A label such as Fe1 counts that element's sites, in the structure's order.", "The formation energy is relative to Fe's fitted energy, O₂'s fitted energy, H₂ molecules and F₂'s fitted energy.", "Our list of phases has no other structure of this formula, so none was compared.", "In our tests on five chlorides and bromides, the gap in r²SCAN with a U was up to 1.5 eV too narrow. We have tested no fluoride, whose gap may be several eV too narrow.", "r²SCAN+U can choose the wrong magnetic order, or give one to a crystal that really has none.", "With a U, an order of the d orbitals can distort a crystal far more than it really does."], "caution": "Some of these results are doubtful; see the notes after them.", "values": {"formation_energy_eV_per_atom": -1.911, "energy_above_hull_meV_per_atom": 1, "band_gap_eV": 0.86, "gap_is_direct": false, "least_direct_gap_eV": 0.88, "density_g_per_cm3": 2.99, "volume_Å3_per_atom": 10.36, "magnetic_order": "antiferromagnetic", "kind_of_order_is_decided_in_this_method": false, "net_moment_μB_per_formula_unit": 0.0, "dimensions_of_bonding": 3, "is_polar": false, "nearest_neighbours_Å": {"O–H": 0.97, "H–F": 1.84, "Fe–F": 1.93}, "neighbours": {"Fe1": "6 F (4 at 1.93 and 2 at 1.95 Å) [FeF₆ octahedron]", "Fe2": "4 F (2 at 2.05 and 2 at 2.10 Å) and 2 O at 2.10 Å [FeF₄O₂ octahedron, angles 86 to 94°]", "O": "2 H at 0.97 Å (106° apart) and 1 Fe at 2.10 Å", "H1 and H2": "1 O at 0.97 Å, facing 1 F at 1.84 to 1.89 Å (O–H···F 172 to 177°)", "F1": "2 Fe at 1.95 Å (147° apart)", "F2 and F3": "1 H at 1.84 to 1.89 Å (bonded to another atom) and 2 Fe at 1.93 to 2.10 Å (Fe–F–Fe 134 to 136°)"}, "shortest_distances_of_other_pairs_Å": {"Fe–Fe": 3.69}, "lowest_mixture_of_other_formulas": [{"formula": "FeF3·2H2O", "space_group": "P2_1/c", "share_of_atoms": 0.769, "formation_energy_eV_per_atom": -1.725, "structure_is_by_analogy": true}, {"formula": "FeF2", "space_group": "P4_2/mnm", "share_of_atoms": 0.231, "formation_energy_eV_per_atom": -2.537, "structure_is_from": "the Materials Project"}], "energy_above_that_mixture_meV_per_atom": 1}, "measured": ["Measured at an unlisted temperature, in space group Imma: a = 7.469 Å, b = 10.927 Å and c = 6.602 Å (Laligant et al., Journal of Physics C Solid State Physics, 1986; COD 1000405). The relaxed volume is the same. The relaxed crystal is less symmetric than the measured one: its cell's shape differs by strains of up to 0.7%, and its atoms are displaced by up to 0.04 Å.", "Measured on Fe2F5(H2O)2 (Imma): density 2.94 g/cm³ (single crystal, measured density).", "Measured on Fe2F5(H2O)2 (Imma): saturation moment per atom 0.0631 μB.", "Measured on Fe2F5(H2O)2 (Imma): saturation moment per atom 0.0654 μB (powder, spontaneous moment, low temperature, magnetization).", "Measured on Fe2H4O2F5 (Imma): volume 10.36 Å³/atom (diffraction).", "Measured on Fe2H4O2F5 (Imma): volume 10.37 Å³/atom (diffraction)."], "structure": {"cell": {"a": 13.242, "b": 6.562, "c": 7.48, "beta": 123.98}, "sites": [["Fe", "4a", 0, 0, 0], ["Fe", "4c", 0.25, 0.25, 0], ["O", "8f", 0.1875, 0.4478, 0.438], ["H", "8f", 0.1608, 0.3716, 0.3077], ["H", "8f", 0.1654, 0.3664, 0.5198], ["F", "4e", 0, 0.0842, 0.25], ["F", "8f", 0.124, 0.2021, 0.669], ["F", "8f", 0.1256, 0.1996, 0.0774]], "relaxed_in": "r²SCAN+U (U = 2.5 eV on Fe)", "before_relaxation": {"source": "a measured one from the Crystallography Open Database", "space_group": "Imma", "cell": {"a": 7.469, "b": 10.927, "c": 6.602}, "sites": [["Fe", "4a", 0, 0, 0], ["Fe", "4c", 0.25, 0.25, 0.25], ["O", "8h", 0, 0.0658, 0.6994], ["H", "16j", 0.1059, 0.0878, 0.6188], ["F", "4e", 0, 0.25, 0.3368], ["F", "16j", 0.2034, 0.1257, 0.0496]]}}, "notes_on_the_results": {"notes": ["The crystal's structure is within 0.1 Å of space group Imma.", "The crystal's relaxation began in space group Imma with 26 atoms in the primitive cell, and didn't keep that symmetry.", "Through its 6 F, Fe1 shares corners with 6 Fe (Fe–F–Fe 134 to 147°). Through its 2 O and 4 F, Fe2 shares corners with 4 Fe (Fe–F–Fe 134 to 136°).", "The magnetic order is undecided, since the lowest states are too close to rank with confidence.", "Occupations of the d shells' natural orbitals, out of 1 for each spin, with U = 2.5 eV on Fe: Fe2, majority 1.00 × 3, 0.99 × 2 and minority 0.98, 0.08, 0.07, 0.03, 0.02; Fe1, majority 0.99 × 5 and minority 0.21, 0.19, 0.09, 0.07 × 2.", "The electrons with a U may settle in several states, and this is the lowest that a search found in this cell. The orbitals with a U have less symmetry than the starting structure, and the atoms were free to follow.", "The band gap is indirect, from the zone-boundary point k = (0, 0, 0.5) to the zone-boundary point k = (1, 0, −0.5). The least direct gap lies at the zone-boundary point k = (0.5, 0.5, −0.5). Here k is in the reciprocal axes of the conventional cell."]}, "run_times": {"relaxation_and_ground_state": ["The learned potential PET-OMat, first guess at the structure, which DFT may not use (26 atoms): 15 s on 4 vCPUs (AMD EPYC).", "r²SCAN+U single point, 5 runs (26 atoms, spin-polarised): from 16 s (45 k-points) to 27 s (36 k-points) on 4 vCPUs (AMD EPYC), summing to 1.8 min.", "r²SCAN+U single point, 20 runs (spin-polarised): from 6 s (26 atoms, 24 k-points, light settings) to 40 s (26 atoms, 144 k-points) on 16 vCPUs, summing to 6.4 min.", "r²SCAN+U search for the lowest filling of the orbitals, 3 runs (26 atoms, 16 k-points, spin-polarised, light settings): 45 s to 4.4 min each on 4 vCPUs (AMD EPYC), summing to 6.8 min.", "r²SCAN+U relaxation, 4 runs (26 atoms, 72 k-points, spin-polarised): from 17 s (5 steps) to 37 s (6 steps) on 16 vCPUs (AMD EPYC), summing to 1.9 min.", "r²SCAN+U single point (26 atoms, 72 k-points, light settings): 28 s on 4 vCPUs (AMD EPYC).", "r²SCAN+U single point with band energies, 2 runs (26 atoms, 144 k-points, spin-polarised): 38 s (bands at 89 k-points) and 60 s (bands at 260 k-points) on 16 vCPUs (AMD EPYC).", "Together these used 3.3 vCPU-hours."]}}